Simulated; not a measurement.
{"formula": "Ta2Co3Zn2", "space_group": "R-3m", "property": "magnetocrystalline anisotropy and orbital moments", "method": {"name": "r²SCAN with spin–orbit coupling, in the projected form, by second variation, summed by tetrahedra", "program": "dft", "known_error": "On 20 ferromagnetic metals in our tests, given their measured structures and orders, it had the measured easy direction for 16 and the anisotropy constant within a factor of two for 10, but another order can reverse its sign. r²SCAN has no unique form for spins that can tilt. On 60 random magnets with small cells, in the DFT code but with smearing, older PAW data and coarser k-meshes, the spin–orbit part in its multicollinear form, which we trust less, differed from the projected form's by a median of 21%, and had the other sign for 6. In the projected form, second variation came within 10% of self-consistent runs for 56 of the 58 of those that had both."}, "notes": ["With so heavy an element, second variation can be a third off a self-consistent result.", "The anisotropy is for 0 K, and includes the dipolar energy. We haven't tested the orbital moments against measurements.", "The remaining notes are on the crystal's structure and ground state.", "r²SCAN puts the magnetic metals Cr, Fe and Co too low in energy beside many of their compounds, so one that has been made can seem unstable, most of all where that element is among its competing phases.", "r²SCAN can give a metal moments that are too large, or that the real one lacks, and can choose the wrong order."], "values": {"anisotropy_constant_MJ_per_m3": 1.57, "anisotropy_energy_meV_per_magnetic_atom": 0.96, "easy_axis": "c", "direction_is_clear_of_the_k_point_error": true, "orbital_moments_μB": {"spins along c": {"Ta": 0.019, "Co1": 0.088, "Co2": 0.008}, "spins along a": {"Ta": 0.008, "Co1": 0.053, "Co2": -0.001}}}, "structure": {"cell": {"a": 4.214, "c": 19.042}, "sites": [["Ta", "6c", 0, 0, 0.3869], ["Co", "3a", 0, 0, 0], ["Co", "6c", 0, 0, 0.2596], ["Zn", "6c", 0, 0, 0.1325]], "relaxed_in": "r²SCAN", "starting_structure": "a calculated one from the Alexandria database"}, "ground_state": {"method": "r²SCAN", "program": "dft", "energy_above_hull_meV_per_atom": 123, "magnetic_order": "antiferromagnetic"}, "notes_on_the_results": {"notes": ["In the calculated order, spins are parallel out to 4.21 Å, and opposed in all of the Co1–Co1 pairs at 6.80 Å and in none at 7.30 Å. An element's sites are numbered as they come in the structure. The real crystal's pattern can be another.", "Spin–orbit coupling is added to the collinear state by second variation. In r²SCAN the spin moments within atomic spheres are Ta ±0.05, Co1 ±1.38, Co2 ±0.15 μB.", "The easy axis is c. Spins at right angles to it, along a, cost 0.96 meV per magnetic atom more, so K = 1.57 MJ/m³, to within about 0.04 from the k-points and how they are summed.", "In meV per magnetic atom, the energy along a less that along c is made of +0.96 from spin–orbit coupling in second variation with smearing, +0.00 from removing the smearing and −0.01 from the dipolar fields between the atoms (without a sample's shape). Half the change in each element's spin–orbit energy is Ta +0.96, Co +0.03, Zn −0.04. That splits what two elements cause together equally between them, and would add up to the first part if second order were exact.", "Orbital moments are means over a site's atoms, projected on orthogonalised (Löwdin) atomic orbitals, in second variation, and positive where parallel to the atom's spin.", "The dipolar part is summed over the spin density of the run without spin–orbit coupling. It leaves out each atom's field on itself, taking an atom to be all the points that lie nearest to it.", "In its projected form, r²SCAN sees the spin density only along the direction that is being tested, so a tilt of the spins away from that direction has no exchange field.", "The finest k-mesh has 1,568 points. The directions' energies are summed on it by tetrahedra, which have no smearing but converge more slowly with the k-mesh. The density, the spin and orbital moments and the elements' shares have a Gaussian smearing of 0.1 eV. The PAW data and the cutoff, of 561 eV, are the defaults of the DFT code."]}, "run_times": {"this_property": ["r²SCAN single point (14 atoms, 196 k-points, spin-polarised): 16 s on 4 vCPUs (Intel Xeon).", "NumPy and SciPy, dipolar sum over the spin density: 4 s on 4 vCPUs (Intel Xeon).", "r²SCAN single point with force-theorem magnetic anisotropy, continued from the converged state, 2 runs (14 atoms, 196 k-points, spin-polarised): 60 s and 3.6 min (1,568-point k-mesh for the non-self-consistent bands) on 4 vCPUs (Intel Xeon).", "Together these used 20 vCPU-minutes."]}}